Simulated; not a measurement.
{"formula": "La2ZrO5", "space_group": "Pnma", "property": "band gap", "method": {"name": "HSE06, without phonons or spin–orbit coupling, but for the values that name the coupling", "program": "dft"}, "structure": {"cell": {"a": 7.765, "b": 3.907, "c": 16.525}, "sites": [["La", "4c", 0.1159, 0.25, 0.0832], ["La", "4c", 0.1322, 0.25, 0.7433], ["Zr", "4c", 0.1236, 0.25, 0.4289], ["O", "4c", 0.2882, 0.25, 0.3323], ["O", "4c", 0.3516, 0.25, 0.4986], ["O", "4c", 0.3922, 0.25, 0.6738], ["O", "4c", 0.4059, 0.25, 0.9671], ["O", "4c", 0.413, 0.25, 0.1518]], "relaxed_in": "r²SCAN", "starting_structure": "a calculated one from the Alexandria database"}, "values": {"band_gap_eV": 5.21, "gap_type": "direct", "valence_top_at": "Γ", "conduction_bottom_at": "Γ", "least_direct_gap_eV": 5.21, "band_gap_with_spin_orbit_eV": 5.2}, "ground_state": {"method": "r²SCAN", "program": "dft", "energy_above_hull_meV_per_atom": 20, "band_gap_eV": 4.25, "magnetic_order": "none"}, "notes_on_the_results": {"notes": ["The gap with spin–orbit coupling is HSE06's, less the 0.01 eV that the coupling takes from the gap in r²SCAN on this structure."], "on_the_method": {"known_error": "In our tests on crystals other than halides to which it gave 4 to 6 eV, HSE06 missed 14 measured band gaps by 0.4 eV on average, nearly always too narrow, and 28 edges of absorption by as much, either way."}}, "run_times": {"this_property": ["HSE06 single point with band energies (32 atoms, 18 k-points, bands at 2 k-points): 56 s on 16 vCPUs (Intel Xeon).", "r²SCAN+SOC single point with band energies (32 atoms, 16 k-points, with a search for the band edges over many further k-points): 41 s on 16 vCPUs (AMD EPYC).", "Together these used 26 vCPU-minutes.", "Of these, the runs added for a study of the band edges with spin–orbit coupling (methods run: r²SCAN+SOC) used 11 vCPU-minutes.", "A calculation may also rest on runs that weren't added for it."]}}